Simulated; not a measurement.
{"formula": "Tb(HCO2)3", "space_group": "R3m", "property": "electronic permittivity and Born charges", "method": {"name": "HSE06 perturbation theory, with the ions held, on the structure from r²SCAN", "program": "our DFT code", "known_error": "In our tests of HSE06 on 19 crystals without moments, the electronic permittivity was typically 2% from the measured one, and at worst 35% too low, but no tested crystal was molecular or hydrogen-bonded or had 4f in the core."}, "notes": ["The indices and the reflectance, at normal incidence, hold well below the gap and above the vibrations, and the polarisability is by Clausius and Mossotti's relation. A single permittivity is a mean over directions, and the single index and the reflectance follow from the mean electronic permittivity. The principal indices are listed lowest first, and the birefringence is their spread.", "Tensors have x along a and y in the plane of a and b, and a Born tensor is that of the atom at its site's listed position, with a row for each direction of the field. An element's sites are numbered in the structure's order.", "The structure's stability wasn't tested in HSE06.", "The remaining notes are on the crystal's structure and ground state.", "Tb is calculated as trivalent, with its 4f electrons held in the core, so their moment and levels are left out. Its PAW file is pslibrary's, regenerated with an added f projector that was set by agreement with VASP.", "Tb's filled 4f level can really lie above the anions' bands, and narrow the gap greatly.", "The gap in r²SCAN is usually too narrow, unless a real 4f level lies inside it."], "structure": {"cell": {"a": 10.377, "c": 3.968}, "sites": [["Tb", "3a", 0, 0, 0], ["H", "9b", 0.1614, 0.8386, 0.4752], ["C", "9b", 0.1797, 0.8203, 0.212], ["O", "9b", 0.1317, 0.8683, 0.9836], ["O", "9b", 0.2493, 0.7507, 0.1608]], "relaxed_in": "r²SCAN", "starting_structure": "a calculated one from the Materials Project"}, "values": {"electronic_permittivity": 2.86, "refractive_index": 1.69, "principal_refractive_indices": [1.681, 1.698, 1.698], "birefringence": 0.018, "reflectance_below_the_gap": 0.066, "electronic_polarisability_Å3_per_formula_unit": 11.3, "electronic_permittivity_tensor": [[2.88, 0, 0], [0, 2.88, 0], [0, 0, 2.82]], "born_charges_e": [{"site": "Tb", "mean": 4.13, "tensor": [[4.26, 0, 0], [0, 4.26, 0], [0, 0, 3.88]]}, {"site": "H", "mean": 0.15, "tensor": [[0.08, 0.05, -0.03], [0.05, 0.14, 0.02], [-0.04, 0.02, 0.24]]}, {"site": "C", "mean": 1.59, "tensor": [[2.48, -1.21, 0.71], [-1.21, 1.09, -0.41], [0.52, -0.3, 1.2]]}, {"site": "O1", "mean": -1.52, "tensor": [[-1.98, 0.77, -0.94], [0.77, -1.09, 0.54], [-0.39, 0.22, -1.5]]}, {"site": "O2", "mean": -1.6, "tensor": [[-2.28, 0.86, 0.24], [0.86, -1.28, -0.14], [-0.2, 0.12, -1.23]]}]}, "ground_state": {"method": "r²SCAN", "program": "our DFT code", "energy_above_hull_meV_per_atom": 128, "magnetic_order_without_4f_moments": "none"}, "run_times": {"this_property": ["Our DFT code, HSE06 single point (13 atoms, 28 k-points): 11 s on 16 vCPUs (Intel Xeon).", "Our DFT code, HSE06 DFPT permittivity and Born charges with their ground state (13 atoms, 28 k-points): 80 s on 32 vCPUs (Intel Xeon).", "Together these used 46 vCPU-minutes."]}}